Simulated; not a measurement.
{"material": "amorphous SiO₂/largely crystalline HfO₂ with an oxide layer of 50% Hg and 50% Lu", "family": "dipole layers between amorphous silica and largely crystalline hafnia", "design": {"dopant": "Lu", "codopant": "Hg", "share": 50}, "added_cations_1e14_per_cm2": {"Hg": 3.63, "Lu": 3.63}, "method": "Learned potentials made this structure. NEP89 quenched the two films, and PET-MAD relaxed them, and then, with every mass set to 25 u, melted the middle of the stack at 5000 K, held it at 3200 K for 4.5 ps, cooled it to 1400 K in 9 ps and then to 100 K, and relaxed it. r²SCAN at 500 eV (PAW, Γ point, dipole correction) then relaxed it for up to 12 steps, towards 0.12 eV/Å. Atoms tagged 0 stayed where the potentials put them, and those tagged 2 moved as one body. The undoped stacks' and crystalline oxides' values were calculated beforehand in the DFT code, with the same PAW files. A threshold shift is the vacuum step of a blank, which is the same stack with a layer of HfO₂, less this stack's.", "check_against_measurements": "This method missed its check: for six elements, differences between mean shifts were 0.32 V off, where 0.25 was allowed and predicting no change gives 0.44. That supports a large change's direction, and not its size. The other quantities are unchecked. No measured shift was compared for Hg. No measured shift was compared for Lu.", "limits": "There is no silicon channel, gate metal or fixed charge, and the layer was put at the interface by hand. The potentials have no explicit long-range electrostatics. PET-MAD's energies favour large dipoles more than r²SCAN's do, so it probably exaggerates differences between layers. The slab's free faces can set its gap. The melt's height is fixed by an assumed volume for each oxide, which the added thickness mostly repeats.", "note": "This is one small glass. Its step scatters from glass to glass by 0.6 to 1.2 V, depending on the layer, so only the mean of many is a prediction. A state's shares are as the DFT code divides it among the atoms, and another division would give other shares.", "zero_of_the_shifts": "The blank only adds HfO₂ to HfO₂, which should shift nothing, yet its vacuum step lies 0.26 ± 0.05 V from that of the stack with no layer, for an unknown cause. So the zero of these shifts is unsure by about that much, and those from the blank were mostly more negative than the measured ones.", "r2SCAN": {"vacuum_step_hafnia_less_silica_eV": -1.238, "slab_gap_eV": 2.747, "highest_filled_state_shares": {"O": 0.81, "Si": 0.01, "Hf": 0.03, "Hg": 0.12, "Lu": 0.04}, "lowest_empty_state_shares": {"O": 0.51, "Si": 0.02, "Hf": 0.01, "Hg": 0.42, "Lu": 0.03}, "threshold_shift_V": 0.471, "largest_force_left_eV_per_angstrom": 0.685, "dopants": {"Hg": {"effective_coordination_number": 2.33, "oxygen_bond_angstrom": 2.065, "share_of_its_oxygens_on_Si": 0.38, "share_of_its_oxygens_on_Hf": 0.5}, "Lu": {"effective_coordination_number": 5.4, "oxygen_bond_angstrom": 2.223, "share_of_its_oxygens_on_Si": 0.39, "share_of_its_oxygens_on_Hf": 0.67}}, "Si_O_Si_bridges": 43, "oxygens_on_one_Si": 10, "O_O_bonds": 0}, "structure_from_the_learned_potentials": {"cell_angstrom": [10.5, 10.5, 29.0], "elements": "O Si Si O O Si Si O O Si O O O O O O Si Si O O O O O Si O O O O O Si O O Si Si Si O O O O O Si O Si O O Si O Si O O O O O O Si Si Si O Si O Si O O O O O Si Si Si O O O O O Hf O O O O O Hf O Hf O Hf O O O O Hf O O O O O Hf O Hf Hf O Hf O O Hf Hf O O O O Hf O O Hf O O Hf Hf O Hf Hf O Hf Hf O O O Hf O O O O Hf O Hf O O Hf Hf O O O O O O Hg Hg O O O O Lu O Hg O Lu O Lu Lu Hg O O O", "tags": "100010010110110111110011000011111010011100101100100110011100101100100111222212212121221211222221122221211212112212211212111111212112211222111111111111111111111111", "positions_angstrom": [[0.345, 4.703, 9.606], [0.858, 0.258, 6.519], [0.683, 7.931, 6.171], [0.767, 7.976, 7.801], [4.738, 2.751, 11.615], [5.648, 7.048, 6.425], [1.409, 3.101, 6.584], [5.442, 8.164, 16.446], [6.904, 7.275, 5.373], [3.672, 2.813, 10.314], [10.366, 8.998, 12.116], [8.52, 2.298, 8.046], [7.243, 1.893, 10.477], [5.849, 0.201, 11.658], [2.857, 6.079, 7.89], [1.825, 0.095, 12.752], [2.316, 6.395, 12.109], [5.683, 1.602, 10.841], [9.659, 6.788, 10.996], [1.806, 9.24, 10.269], [10.346, 3.455, 6.326], [1.143, 9.414, 5.637], [3.904, 6.077, 12.483], [9.397, 8.413, 10.955], [4.306, 6.373, 5.769], [8.108, 4.556, 6.825], [7.948, 8.412, 7.458], [8.141, 2.042, 5.573], [7.9, 8.846, 11.364], [8.155, 2.929, 9.605], [5.934, 6.481, 14.438], [2.272, 6.22, 10.48], [5.157, 6.605, 11.545], [8.178, 8.204, 5.837], [6.374, 9.288, 11.053], [1.36, 10.481, 8.041], [1.685, 6.778, 5.643], [2.064, 2.69, 10.637], [6.296, 9.407, 9.44], [2.222, 7.978, 12.519], [8.206, 0.493, 6.127], [6.148, 6.028, 7.574], [6.964, 5.589, 13.547], [6.993, 0.261, 7.222], [1.205, 5.577, 12.901], [1.47, 9.27, 11.9], [1.627, 2.932, 8.171], [8.802, 3.104, 6.65], [9.882, 9.101, 9.561], [5.395, 8.51, 7.155], [6.852, 3.969, 9.076], [6.513, 5.846, 11.985], [4.762, 6.44, 9.969], [9.749, 0.4, 6.641], [2.838, 5.842, 6.296], [0.832, 3.118, 9.606], [9.462, 5.449, 10.097], [7.829, 1.279, 15.111], [6.639, 9.308, 7.89], [1.596, 1.596, 5.951], [1.624, 7.323, 16.694], [2.412, 4.269, 6.011], [5.389, 8.202, 11.71], [9.991, 2.282, 10.036], [9.667, 7.594, 5.647], [8.064, 9.692, 5.132], [3.395, 5.743, 9.398], [0.899, 9.18, 8.892], [7.376, 5.182, 8.142], [8.553, 6.023, 8.875], [8.638, 4.19, 10.735], [3.749, 4.172, 9.456], [4.682, 6.559, 22.057], [4.352, 8.309, 23.868], [3.204, 10.059, 23.442], [7.161, 4.809, 23.822], [9.934, 4.72, 16.096], [9.605, 8.312, 23.865], [7.204, 10.063, 21.862], [1.005, 6.546, 18.043], [0.54, 1.31, 22.335], [6.2, 3.084, 18.268], [5.797, 4.809, 22.343], [8.58, 8.431, 19.568], [3.207, 3.059, 23.439], [1.909, 4.815, 23.818], [0.241, 7.916, 16.04], [7.21, 6.553, 21.86], [5.189, 1.205, 16.342], [7.457, 10.144, 19.729], [4.68, 3.059, 22.049], [4.678, 10.062, 22.057], [9.931, 6.563, 22.052], [1.907, 1.31, 23.808], [9.604, 4.815, 23.868], [1.909, 9.826, 19.728], [3.71, 6.442, 18.209], [8.46, 6.56, 23.445], [5.795, 1.312, 22.347], [9.602, 1.305, 23.863], [8.458, 3.06, 23.45], [0.856, 3.162, 18.173], [1.954, 3.063, 21.855], [2.056, 3.237, 19.744], [4.863, 4.754, 18.567], [7.21, 3.06, 21.864], [2.829, 8.35, 16.932], [9.93, 3.064, 22.06], [1.086, 1.311, 20.058], [10.164, 1.346, 18.187], [9.924, 10.06, 22.047], [7.163, 8.309, 23.814], [9.996, 4.76, 18.202], [1.954, 10.057, 21.855], [1.959, 6.559, 21.855], [7.562, 3.055, 19.715], [7.555, 6.626, 19.757], [4.349, 1.314, 23.868], [4.687, 8.364, 18.408], [3.206, 6.558, 23.443], [6.109, 4.807, 20.236], [4.937, 1.373, 18.317], [2.217, 6.553, 19.752], [8.422, 6.136, 14.03], [0.76, 4.868, 20.12], [0.5, 9.878, 18.293], [0.545, 4.814, 22.341], [3.315, 4.84, 20.059], [1.911, 8.312, 23.812], [8.691, 1.296, 19.933], [0.822, 8.176, 20.294], [8.458, 10.059, 23.444], [7.16, 1.314, 23.823], [9.494, 8.54, 17.647], [6.05, 8.36, 20.208], [4.351, 4.805, 23.862], [0.544, 8.313, 22.337], [5.792, 8.311, 22.343], [8.623, 4.842, 19.804], [6.045, 1.307, 20.18], [3.638, 2.9, 18.536], [8.784, 6.519, 17.902], [6.198, 6.592, 18.351], [3.563, 10.443, 18.726], [5.854, 2.796, 15.182], [0.966, 0.572, 14.524], [5.175, 4.999, 16.542], [4.542, 1.58, 9.613], [8.55, 10.432, 17.794], [0.209, 1.192, 16.261], [4.168, 6.604, 15.639], [2.054, 6.221, 15.574], [9.104, 2.924, 15.213], [6.903, 4.009, 13.906], [6.957, 10.24, 16.187], [3.29, 8.262, 19.932], [10.49, 6.108, 14.56], [7.091, 6.652, 16.318], [9.872, 2.757, 12.519], [6.084, 10.041, 18.221], [8.155, 8.466, 16.171], [8.871, 3.022, 18.059]]}, "structure_after_r2SCAN": {"cell_angstrom": [10.5, 10.5, 29.0], "elements": "O Si Si O O Si Si O O Si O O O O O O Si Si O O O O O Si O O O O O Si O O Si Si Si O O O O O Si O Si O O Si O Si O O O O O O Si Si Si O Si O Si O O O O O Si Si Si O O O O O Hf O O O O O Hf O Hf O Hf O O O O Hf O O O O O Hf O Hf Hf O Hf O O Hf Hf O O O O Hf O O Hf O O Hf Hf O Hf Hf O Hf Hf O O O Hf O O O O Hf O Hf O O Hf Hf O O O O O O Hg Hg O O O O Lu O Hg O Lu O Lu Lu Hg O O O", "tags": "100010010110110111110011000011111010011100101100100110011100101100100111222212212121221211222221122221211212112212211212111111212112211222111111111111111111111111", "positions_angstrom": [[0.474, 4.608, 9.621], [0.858, 0.258, 6.519], [0.683, 7.931, 6.171], [0.767, 7.976, 7.801], [5.018, 2.777, 11.524], [5.648, 7.048, 6.425], [1.409, 3.101, 6.584], [6.29, 8.333, 15.755], [6.904, 7.275, 5.373], [3.973, 2.826, 10.2], [10.572, 8.903, 12.088], [8.52, 2.298, 8.046], [7.385, 1.78, 10.407], [6.055, 0.164, 11.729], [2.857, 6.079, 7.89], [2.393, -0.304, 12.48], [2.664, 6.004, 11.996], [5.838, 1.507, 10.844], [9.846, 6.72, 10.879], [1.92, 8.936, 10.147], [10.346, 3.455, 6.326], [1.143, 9.414, 5.637], [4.297, 5.942, 12.324], [9.535, 8.342, 10.959], [4.306, 6.373, 5.769], [8.108, 4.556, 6.825], [7.948, 8.412, 7.458], [8.141, 2.042, 5.573], [8.044, 8.782, 11.418], [8.035, 2.951, 9.503], [6.589, 6.569, 13.816], [2.526, 5.91, 10.402], [5.44, 6.59, 11.317], [8.178, 8.204, 5.837], [6.53, 9.252, 11.061], [1.36, 10.481, 8.041], [1.685, 6.778, 5.643], [2.413, 2.786, 10.621], [6.411, 9.424, 9.462], [2.201, 7.534, 12.427], [8.206, 0.493, 6.127], [6.148, 6.028, 7.574], [7.559, 5.643, 12.926], [6.993, 0.261, 7.222], [1.653, 5.017, 12.709], [1.7, 8.939, 11.771], [1.627, 2.932, 8.171], [8.802, 3.104, 6.65], [9.914, 9.174, 9.606], [5.395, 8.51, 7.155], [6.852, 3.969, 9.076], [6.929, 5.95, 11.416], [4.913, 6.488, 9.784], [9.749, 0.4, 6.641], [2.838, 5.842, 6.296], [1.078, 3.072, 9.701], [9.588, 5.35, 10.016], [8.968, 1.329, 13.97], [6.639, 9.308, 7.89], [1.596, 1.596, 5.951], [2.407, 7.497, 16.01], [2.412, 4.269, 6.011], [5.491, 8.18, 11.645], [10.462, 1.985, 10.19], [9.667, 7.594, 5.647], [8.064, 9.692, 5.132], [3.617, 5.653, 9.256], [0.899, 9.18, 8.892], [7.376, 5.182, 8.142], [8.598, 5.948, 8.872], [8.822, 3.98, 10.55], [4.094, 4.098, 9.214], [5.588, 6.697, 21.343], [5.258, 8.446, 23.154], [4.11, 10.197, 22.728], [8.067, 4.947, 23.108], [10.568, 4.89, 15.507], [10.511, 8.45, 23.151], [8.11, 10.2, 21.149], [1.818, 6.711, 17.36], [1.446, 1.447, 21.622], [7.058, 3.21, 17.552], [6.702, 4.946, 21.63], [9.437, 8.609, 18.88], [4.112, 3.197, 22.726], [2.815, 4.952, 23.104], [1.046, 8.142, 15.382], [8.116, 6.691, 21.147], [6.169, 1.321, 15.622], [8.313, 10.298, 19.036], [5.586, 3.197, 21.335], [5.584, 10.2, 21.344], [10.837, 6.701, 21.338], [2.813, 1.447, 23.094], [10.51, 4.952, 23.155], [2.802, 9.963, 19.022], [4.568, 6.585, 17.46], [9.366, 6.697, 22.731], [6.701, 1.449, 21.633], [10.508, 1.443, 23.15], [9.364, 3.198, 22.736], [1.684, 3.334, 17.529], [2.86, 3.201, 21.142], [2.944, 3.388, 19.049], [5.722, 4.881, 17.878], [8.116, 3.198, 21.15], [3.622, 8.505, 16.237], [10.836, 3.201, 21.346], [1.976, 1.451, 19.352], [11.028, 1.518, 17.647], [10.83, 10.197, 21.333], [8.069, 8.447, 23.1], [10.848, 4.956, 17.625], [2.86, 10.194, 21.141], [2.865, 6.697, 21.142], [8.4, 3.212, 19.026], [8.409, 6.782, 19.055], [5.255, 1.452, 23.154], [5.576, 8.535, 17.724], [4.112, 6.696, 22.729], [7.001, 4.926, 19.515], [5.816, 1.5, 17.62], [3.094, 6.708, 19.039], [9.008, 6.153, 13.465], [1.65, 5.036, 19.42], [1.35, 10.063, 17.599], [1.451, 4.951, 21.627], [4.199, 4.989, 19.331], [2.817, 8.449, 23.098], [9.568, 1.433, 19.248], [1.708, 8.321, 19.55], [9.364, 10.196, 22.73], [8.066, 1.451, 23.109], [10.342, 8.726, 16.999], [6.931, 8.512, 19.474], [5.257, 4.943, 23.149], [1.45, 8.451, 21.623], [6.698, 8.448, 21.63], [9.496, 4.994, 19.152], [6.912, 1.443, 19.448], [4.501, 2.996, 17.846], [9.634, 6.695, 17.243], [7.041, 6.703, 17.653], [4.455, 10.557, 17.996], [6.538, 3.015, 14.569], [1.699, 0.471, 14.186], [5.993, 5.057, 15.856], [4.738, 1.474, 9.601], [9.398, 10.62, 17.044], [0.971, 1.52, 15.667], [4.893, 6.714, 15.096], [2.772, 6.352, 14.924], [9.802, 3.078, 14.867], [7.498, 4.045, 13.121], [7.837, 10.31, 15.47], [4.179, 8.398, 19.222], [11.087, 6.318, 14.022], [7.903, 6.807, 15.624], [9.765, 1.734, 12.086], [6.972, 10.179, 17.482], [9.012, 8.588, 15.466], [9.71, 3.181, 17.392]]}, "run_times": ["melt and quench of 2 cells with the learned potential PET-MAD, 64 runs (162 atoms): 2,402 to 5,779 s each on 4 vCPUs (AMD EPYC, Intel Xeon).", "r²SCAN relaxation, 122 runs (162 atoms): 155 to 1,559 s each on 16 vCPUs (AMD EPYC, Intel Xeon).", "HSE06 single point, 3 runs (162 atoms): 502 to 911 s each on 16 vCPUs (AMD EPYC, Intel Xeon)."]}